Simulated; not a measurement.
{"formula": "TeO3", "space_group": "Pnma", "property": "dielectric response", "method": {"name": "r²SCAN perturbation theory, at 0 K", "program": "dft", "known_error": "In our tests against measurements, in r²SCAN, electronic permittivities of main-group and closed-shell compounds were typically 4% too high (65 crystals), and static ones under 20 were 4% off (85, mostly measured at room temperature)."}, "notes": ["The indices and the reflectance, at normal incidence, hold well below the gap and above the vibrations, and the polarisability is by Clausius and Mossotti's relation. A single permittivity is a mean over directions, and the single index and the reflectance follow from the mean electronic permittivity. The principal indices are listed lowest first, and the birefringence is their spread.", "Tensors have x along a and y in the plane of a and b, and a Born tensor is that of the atom at its site's listed position, with a row for each direction of the field. An element's sites are numbered in the structure's order.", "The listed frequencies are harmonic, at Γ and transverse, with each degenerate set given once. Stability away from Γ wasn't calculated.", "The values leave out spin–orbit coupling.", "The remaining notes are on the crystal's structure and ground state.", "The gap in r²SCAN is typically 20 to 30% too narrow, by our tests."], "caution": "Some of these results are doubtful; see the notes after them.", "structure": {"cell": {"a": 5.201, "b": 7.252, "c": 5.006}, "sites": [["Te", "4a", 0, 0, 0], ["O", "4c", 0.0255, 0.25, 0.1231], ["O", "8d", 0.1907, 0.0608, 0.6848]], "relaxed_in": "r²SCAN", "starting_structure": "a calculated one from the Materials Project"}, "values": {"static_permittivity": 12.5, "electronic_permittivity": 4.48, "ionic_permittivity": 8.05, "refractive_index": 2.12, "principal_refractive_indices": [2.085, 2.121, 2.144], "birefringence": 0.059, "reflectance_below_the_gap": 0.128, "electronic_polarisability_Å3_per_formula_unit": 6.05, "static_permittivity_tensor": [[13.1, 0, 0], [0, 13.1, 0], [0, 0, 11.4]], "electronic_permittivity_tensor": [[4.59, 0, 0], [0, 4.5, 0], [0, 0, 4.35]], "born_charges_e": [{"site": "Te", "mean": 5.93, "tensor": [[6.05, -0.11, -1.29], [0.27, 5.93, 1.42], [0.95, -1.38, 5.81]]}, {"site": "O1", "mean": -1.97, "tensor": [[-1.18, 0, 0.03], [0, -3.44, 0], [-0.13, 0, -1.3]]}, {"site": "O2", "mean": -1.98, "tensor": [[-2.43, 0.04, 1.09], [-0.02, -1.24, 0.12], [1.07, 0.04, -2.25]]}], "infrared_active_frequencies_cm-1": [87, 222, 233, 246, 252, 265, 265, 277, 289, 304, 349, 417, 421, 453, 473, 509, 732, 753, 762, 775], "permittivity_that_each_adds": [0.03, 0.33, 1.51, 1.24, 1.18, 0.1, 0.55, 0.27, 0.17, 0.47, 0.01, 0.46, 0.33, 0.04, 0.01, 0.05, 0.29, 0.48, 0.16, 0.37], "other_optical_frequencies_cm-1": [94, 130, 210, 219, 223, 229, 253, 296, 302, 322, 345, 394, 399, 413, 462, 472, 485, 639, 648, 659, 730, 760, 827, 852, 860], "highest_polar_longitudinal_frequency_cm-1": 889}, "ground_state": {"method": "r²SCAN", "program": "dft", "energy_above_hull_meV_per_atom": 17, "magnetic_order": "none"}, "notes_on_the_results": {"notes": ["The k-mesh may be coarse for the vibrations. It wasn't refined further, since a small error in their forces would change the static permittivity by under 4%.", "Of the 8.05 that the ions add to the mean permittivity, 1.51 comes from the vibration at 233 cm⁻¹ (kinetic energy 80% O and 20% Te), 1.24 from that at 246 cm⁻¹ (51% Te and 49% O) and 1.18 from that at 252 cm⁻¹ (55% O and 45% Te). The lowest vibration that adds 0.1 or more is at 222 cm⁻¹ (91% O), and adds 0.33. The polar vibrations' mean frequency, weighted by what each adds and taken over inverse squares, is 282 cm⁻¹.", "The lowest optical vibration's kinetic energy is 79% Te and 21% O, and the highest one's 100% O.", "The structure's symmetry forbids piezoelectricity.", "The remaining notes are on the crystal's structure and ground state.", "The crystal lies 17 meV per atom above another structure of this formula, a measured one (COD 7035629) in space group R-3c."]}, "run_times": {"this_property": ["r²SCAN DFPT Γ-point phonons, permittivity and Born charges with their ground state (16 atoms, 90 k-points, further k-points of its own for the field's response): 66 s on 16 vCPUs (AMD EPYC)."]}}